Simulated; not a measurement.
{"what": "The passage of one Al atom through graphene with a single C vacancy, at 2% biaxial tension.", "series": ["Metals through graphene with a single C vacancy, at 2% biaxial tension (the metal changes)", "Al through graphene with a single C vacancy, under biaxial tension (the strain changes)"], "method": "Plane-wave PAW DFT in our DFT code, with a smooth cutoff about 390 eV, Gaussian smearing of 0.05 eV, a dipole correction and a search for lower electronic states at each minimum and top. Structures, and every value that names no other method, are from r²SCAN+rVV10 on a shifted 2×2 k-mesh, at its own lattice constant. The values of HSE06+rVV10, rev-vdW-DF2, RPBE are single points at those structures, and not their own minima or saddles. HSE06's rVV10 has our DFT code's own fitted damping. RPBE has no dispersion. Each value under energies includes the change that r²SCAN+rVV10 gave on a shifted 4×4 k-mesh. The periodic cell is neutral, with one guest, and the sheet free-standing, with no substrate, metal film or field. Energies are static, with no zero-point or thermal terms, and with collinear spin and no spin–orbit coupling.", "search": "The learned potential PET-MAD-S 1.6 proposed the structures: it dropped the atom on up to ten spots of each face (or of one, where they're alike) and put it at 16 random places in the sheet, all within 2.3 Å of the defect's middle, and relaxed 4 ways through, of which 1 had its minima relaxed in DFT. The minima and tops given here were then relaxed in r²SCAN+rVV10, with every atom free and the cell fixed, the tops by a climbing elastic band. The atom was also dropped into the widest channel in r²SCAN+rVV10 itself. The path is the lowest over all those hops, which may be joined through copies by symmetry. Hops that looked far lower than the highest weren't climbed. No path was tried on which the atom stays behind in place of one of the sheet's, so a lower route may exist.", "lab_check": "The barriers are unchecked, as we found no measured one for a metal's passage through a known opening. Against related measurements, mostly on supported sheets or bulk crystals, r²SCAN+rVV10 missed two of our marks. Taking a top under the free atom's energy plus 0.3 eV as passable, it gave 4 of 5 reported outcomes (3 of them inferred with DFT's help), but not the only one that was blocked, Au at bilayer silica. For K on graphene it gave a binding 46% (0.46 eV) stronger, and a height just over 7% lower, than those on graphite, against marks of 25% and 7%. It met our marks on 6 bond lengths in graphene's holes (1.2% off on average; 4 are EXAFS fits of N-doped carbon powders) and on adatoms' sites and magnetism (5 of 6 right, but not Co's site).", "known_errors": "The search can miss a lower path or minimum. A second one, with other random starts and twice the effort, moved 5 of 58 random cases' barriers by over 0.1 eV: one down by 0.4 eV (53%), and four up by 8 to 14%. Another learned potential led DFT to a barrier over 0.1 eV lower in 2 of 27 (by 4 to 5%), and to such a deeper minimum in 1 of 28 (by 7% of its binding). Cells about twice as large moved 10 barriers by 0.05 eV on average (1.5% of their mean, but 45% of the smallest), and their binding energies by up to 7%, though the cases that depend most on the k-mesh weren't among them. In 4 cases VASP, on the same structures, differed by up to 0.02 eV in the barrier (at most 8%) and up to 0.13 eV in the binding energy (29% of that one).", "definitions": "A minimum counts if the guest has pulled none of the sheet's atoms from its place and lies within 3.1 Å of the defect's axis, or else only where no other was found. A landing is the lowest such one that an atom dropped from that side relaxed into, which can lie within the sheet, or at which the proposed paths stopped at over 0.5 Å from the middle on that side, if the way from there has the same top. A barrier is the path's top over that landing, so it leaves out the energy to get away again afterwards. The binding energy is the free atom's and the empty sheet's, less that of the deepest minimum that counts, which needn't lie on the path. A height is over the sheet's middle plane, as that lies about the atom. The solid metal is fcc Al.", "empty_sheet": {"cell": "C71", "unstrained_lattice_constant_A": 2.455, "faces_are_alike": true, "widest_straight_channel_radius_to_the_nuclei_A": 1.55, "buckling_A": 0.01, "cell_moment_muB": {"r²SCAN+rVV10": 2.0, "HSE06+rVV10": 2.0, "rev-vdW-DF2": 2.0, "RPBE": 2.0}, "work_function_of_the_upper_face_eV": 4.54, "about": "This is the lowest form that was found from starts near the plain cut. One whose atoms have hopped to other sites could be lower.", "largest_move_as_the_opening_relaxed_A": 0.15}, "free_atom_moment_muB": {"r²SCAN+rVV10": 1.0, "HSE06+rVV10": 1.0, "rev-vdW-DF2": 1.0, "RPBE": 1.0}, "outcome": "In r²SCAN+rVV10 the opening holds the atom 4.9 eV more tightly than the perfect sheet does, so getting away costs more than passing.", "energies": {"barrier_from_above_eV": {"r²SCAN+rVV10": 0.56, "HSE06+rVV10": 0.44, "rev-vdW-DF2": 0.75, "RPBE": 0.89}, "binding_energy_eV": {"r²SCAN+rVV10": 6.18, "HSE06+rVV10": 6.56, "rev-vdW-DF2": 6.01, "RPBE": 5.36}, "top_over_the_free_atom_eV": {"r²SCAN+rVV10": -5.62, "HSE06+rVV10": -6.12, "rev-vdW-DF2": -5.26, "RPBE": -4.47}, "deepest_minimum_over_the_solid_metal_eV": {"r²SCAN+rVV10": -2.45}, "top_over_the_solid_metal_eV": {"r²SCAN+rVV10": -1.89}, "deepest_minimum_over_an_adatom_on_the_perfect_sheet_eV": {"r²SCAN+rVV10": -4.94, "HSE06+rVV10": -5.26, "rev-vdW-DF2": -4.7, "RPBE": -4.54}, "top_over_an_adatom_on_the_perfect_sheet_eV": {"r²SCAN+rVV10": -4.38, "HSE06+rVV10": -4.82, "rev-vdW-DF2": -3.96, "RPBE": -3.65}}, "agreement": {"barrier_from_above": "The 4 functionals span 0.45 eV (80% of r²SCAN+rVV10's value), and agree on the sign.", "binding_energy": "The 4 functionals span 1.20 eV (19% of r²SCAN+rVV10's value), and agree on the sign.", "top_over_the_free_atom": "The 4 functionals span 1.65 eV (29% of r²SCAN+rVV10's value), and agree on the sign."}, "rates": {"about": "log₁₀ of the passages a second of an atom at the upper landing, by Arrhenius's law with an assumed, and not calculated, attempt frequency of 10¹³ per second. It leaves out getting away on the far side, and the atom's leaving by easier ways.", "at_100_C": {"r²SCAN+rVV10": 5.4, "HSE06+rVV10": 7.1, "rev-vdW-DF2": 2.9, "RPBE": 1.0, "spread_in_decades": 6.1}, "at_400_C": {"r²SCAN+rVV10": 8.8, "HSE06+rVV10": 9.7, "rev-vdW-DF2": 7.4, "RPBE": 6.3, "spread_in_decades": 3.4}}, "landing_from_above": {"height_A": 0.87, "nearest_neighbours_A": {"C": [1.82, 1.82, 1.82]}, "guest_hirshfeld_moment_muB": 0.14, "guest_bader_charge_e": 2.27, "largest_move_of_a_sheet_atom_A": 0.54, "cell_moment_muB": {"r²SCAN+rVV10": 0.0, "HSE06+rVV10": 1.0, "rev-vdW-DF2": 0.0, "RPBE": 0.0}, "about_the_moments": "On the finer k-mesh r²SCAN+rVV10 gives the cell 0.23 μB, so these moments, and the splitting of any levels, come partly from the coarser one.", "work_function_of_the_upper_face_eV": 4.59}, "top_of_the_path": {"height_A": -0.01, "nearest_neighbours_A": {"C": [1.75, 1.75, 1.75]}, "guest_hirshfeld_moment_muB": 0.08, "guest_bader_charge_e": 2.37, "largest_move_of_a_sheet_atom_A": 0.34, "cell_moment_muB": {"r²SCAN+rVV10": 1.0, "HSE06+rVV10": 1.0, "rev-vdW-DF2": 0.0, "RPBE": 0.0}, "work_function_of_the_upper_face_eV": 4.59, "energy_of_bending_the_sheet_alone_eV": 1.19}, "path": {"about": "From above to below, in r²SCAN+rVV10, without the finer mesh. Energies count from the landing from above, and the images' include the smearing's entropy.", "steps": [{"minimum_eV": 0.0, "height_A": 0.87, "nearest_neighbours_A": {"C": [1.82, 1.82, 1.82]}}, {"hop": "climbed", "top_eV": 0.51, "images_height_A": [0.87, 0.74, -0.01, -0.74, -0.87], "images_eV": [0.0, 0.16, 0.51, 0.15, 0.0], "images_cell_moment_muB": [0.0, 1.0, 1.0, 1.0, 0.0]}, {"minimum_eV": 0.0, "height_A": -0.87, "nearest_neighbours_A": {"C": [1.82, 1.82, 1.82]}}], "crosses_this_far_from_the_axis_A": 0.0}, "structures": {"about": "Cartesian positions in Å, from r²SCAN+rVV10, of the guest and of 24 of the sheet's atoms about its way.", "cell": [[15.023, 0.0, 0.0], [-7.512, 13.01, 0.0], [0.0, 0.0, 14.0]], "empty": ["C 1.31 -0.76 0.00", "C -1.23 2.18 0.00", "C 0.05 1.59 0.00", "C -1.24 3.63 0.00", "C 1.23 -2.16 0.00", "C 2.50 -2.89 0.00", "C 2.49 0.01 0.00", "C 3.75 -0.72 0.00", "C 1.28 2.21 0.00", "C 2.52 1.47 0.00", "C 0.01 4.36 0.00", "C 1.27 3.66 0.00", "C 3.75 -2.16 0.00", "C 3.76 2.17 0.00", "C -3.77 -0.74 0.00", "C -3.77 -2.18 0.00", "C -2.53 -2.93 0.00", "C -2.50 -0.02 0.00", "C -1.35 -0.83 0.00", "C -3.74 2.16 0.00", "C -2.49 1.44 0.00", "C 0.00 -4.34 0.00", "C -1.28 -2.21 0.00", "C -0.01 -2.92 0.00"], "landing_from_above": ["Al 0.00 0.00 1.16", "C 1.47 -0.85 0.50", "C -1.27 2.26 0.25", "C 0.00 1.70 0.51", "C -1.27 3.67 0.02", "C 1.33 -2.23 0.25", "C 2.54 -2.94 0.02", "C 2.59 -0.03 0.25", "C 3.82 -0.73 0.02", "C 1.27 2.26 0.25", "C 2.52 1.46 0.22", "C 0.00 4.37 -0.03", "C 1.27 3.67 0.02", "C 3.79 -2.19 -0.02", "C 3.76 2.17 0.05", "C -3.82 -0.73 0.02", "C -3.79 -2.19 -0.03", "C -2.54 -2.94 0.02", "C -2.59 -0.03 0.25", "C -1.47 -0.85 0.51", "C -3.76 2.17 0.04", "C -2.52 1.46 0.22", "C 0.00 -4.34 0.05", "C -1.33 -2.23 0.25", "C 0.00 -2.92 0.22"], "top_of_the_path": ["Al 0.01 0.00 -0.01", "C 1.51 -0.87 -0.25", "C -1.28 2.29 0.13", "C 0.01 1.74 0.18", "C -1.28 3.70 0.06", "C 1.34 -2.25 -0.14", "C 2.56 -2.96 -0.06", "C 2.62 -0.03 -0.11", "C 3.85 -0.74 -0.05", "C 1.28 2.29 0.05", "C 2.53 1.46 -0.03", "C 0.00 4.39 0.03", "C 1.28 3.70 0.02", "C 3.80 -2.19 -0.04", "C 3.76 2.17 -0.02", "C -3.85 -0.74 0.04", "C -3.80 -2.20 0.01", "C -2.57 -2.96 -0.01", "C -2.62 -0.04 0.09", "C -1.51 -0.87 0.07", "C -3.76 2.17 0.07", "C -2.53 1.46 0.11", "C 0.00 -4.35 -0.05", "C -1.34 -2.25 -0.02", "C 0.00 -2.92 -0.08"]}, "run_times": ["relaxation with r²SCAN+rVV10 in our DFT code (2 atoms): 4 s on 8 vCPUs (AMD EPYC).", "starting structures, relaxed by the learned potential PET-MAD-S 1.6 (71 atoms): 61 s on 4 vCPUs (AMD EPYC).", "r²SCAN+rVV10 relaxations in our DFT code, with searches for lower electronic states, 17 runs (71 to 72 atoms): 108 to 906 s each on 16 vCPUs (AMD EPYC, Intel Xeon).", "a search for resting places and paths, by the learned potential PET-MAD-S 1.6 (72 atoms): 144 s on 8 vCPUs (AMD EPYC).", "r²SCAN+rVV10 climbing elastic band in our DFT code, with a search for lower electronic states at its top (72 atoms): 908 s on 16 vCPUs (AMD EPYC).", "single points in our DFT code, with searches for lower electronic states, by r²SCAN+rVV10, rev-vdW-DF2, RPBE, 4 runs (1 to 72 atoms): 145 to 591 s each on 16 vCPUs (AMD EPYC, Intel Xeon).", "HSE06+rVV10 single point in our DFT code, started from r²SCAN+rVV10's, with searches for lower electronic states, 4 runs (1 to 72 atoms): 23 to 33 s each on one H200.", "single points in our DFT code, with searches for lower electronic states, by r²SCAN+rVV10 (71 atoms): 97 s on 16 vCPUs (AMD EPYC).", "r²SCAN+rVV10 relaxation of the solid metal in our DFT code (1 atoms): 6 s on 8 vCPUs (AMD EPYC)."]}